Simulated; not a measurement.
{"formula": "AgPtSbO6", "space_group": "P-31c", "property": "phonon spectrum", "method": {"name": "harmonic phonons by finite displacements in r²SCAN", "program": "The DFT code for the forces and phonopy 4.13 for the interpolation, with our own scripts for the force constants and sums", "known_error": "In our tests on crystals that r²SCAN makes magnetic metals, the highest optical frequency at Γ, without any longitudinal shift, was typically 4% from the measured one and at worst 19% (12 crystals), but it gave a stable ferromagnet (hcp Co) a large imaginary mode in two programs."}, "notes": ["The force constants are from frozen waves at 4 distinct wavevectors, on a superlattice that is at least 10 Å across. The softest waves were calculated again with more k-points.", "The electrons are smeared by 0.15 eV, which weakens any anomaly that comes from the Fermi surface.", "The sums over the modes are given whether or not the crystal survives to each temperature, and leave out anharmonicity, thermal expansion, the electrons' part and the spins' part.", "The k-points can move a metal's low modes far: in our tests a denser mesh raised one by half in one metal, and made a large imaginary one real in another.", "The spectrum is that of this magnetic state, and weak moments that the real metal lacks could hide an instability.", "An instability that the Fermi surface causes between the calculated wavevectors could be missed, as could a weak one to a uniform strain.", "The Debye temperature is that of a Debye spectrum with the same mean frequency, and can lie far from the usual one, which rests on the sound waves.", "Wavevectors q are in the reciprocal axes of the conventional cell.", "The values leave out spin–orbit coupling.", "The remaining notes are on the crystal's structure and ground state.", "Without a U, r²SCAN can turn an insulating oxide or halide with moments into a metal.", "r²SCAN can give a metal moments that are too large, or that the real one lacks, and can choose the wrong order."], "caution": "Some of these results are doubtful; see the notes after them.", "values": {"has_imaginary_modes": false, "highest_frequency_cm-1": 639, "optical_frequencies_at_gamma_cm-1": [21, 21, 93, 113, 129, 129, 136, 145, 152, 164, 164, 208, 208, 227, 227, 258, 263, 267, 267, 268, 268, 307, 307, 315, 330, 335, 335, 473, 473, 505, 506, 506, 512, 512, 523, 550, 550, 566, 566, 571, 575, 583, 583, 592, 594, 594, 594, 618, 624, 633, 633], "frequencies_at_zone_boundary_cm-1": {"A": [17, 17, 17, 17, 64, 64, 129, 129, 148, 148, 148, 148, 148, 148, 215, 215, 215, 215, 258, 258, 268, 268, 268, 268, 322, 322, 323, 323, 323, 323, 500, 500, 500, 500, 516, 516, 517, 517, 517, 517, 573, 573, 573, 573, 574, 574, 593, 593, 621, 621, 621, 621, 621, 621], "M": [49, 76, 81, 91, 99, 114, 116, 117, 126, 131, 135, 159, 161, 176, 200, 204, 213, 222, 232, 240, 247, 249, 262, 275, 284, 314, 317, 317, 338, 362, 475, 493, 505, 514, 516, 524, 528, 532, 535, 554, 564, 564, 566, 568, 574, 589, 597, 600, 604, 612, 618, 624, 626, 635], "L": [73, 73, 85, 85, 103, 103, 116, 116, 130, 130, 143, 143, 168, 168, 202, 202, 222, 222, 238, 238, 242, 242, 271, 271, 302, 302, 313, 313, 352, 352, 496, 496, 502, 502, 522, 522, 535, 535, 536, 536, 556, 556, 566, 566, 585, 585, 600, 600, 615, 615, 622, 622, 627, 627]}, "dispersion_cm-1": {"(ζ, 0, 0)": {"ζ = 0": [0, 0, 0, 21, 21, 93, 113, 129, 129, 136, 145, 152, 164, 164, 208, 208, 227, 227, 258, 263, 267, 267, 268, 268, 307, 307, 315, 330, 335, 335, 473, 473, 505, 506, 506, 512, 512, 523, 550, 550, 566, 566, 571, 575, 583, 583, 592, 594, 594, 594, 618, 624, 634, 634], "ζ = 1/4*": [17, 50, 66, 80, 96, 103, 110, 118, 131, 139, 144, 150, 152, 152, 204, 211, 220, 224, 239, 254, 256, 266, 275, 282, 287, 305, 309, 326, 334, 352, 487, 495, 498, 506, 509, 516, 524, 524, 533, 539, 560, 561, 564, 578, 583, 583, 590, 600, 604, 615, 621, 622, 627, 634], "ζ = 1/2": [49, 76, 81, 91, 99, 114, 116, 117, 126, 131, 135, 159, 161, 176, 200, 204, 213, 222, 232, 240, 247, 249, 262, 275, 284, 314, 317, 317, 338, 362, 475, 493, 505, 514, 516, 524, 528, 532, 535, 554, 564, 564, 566, 568, 574, 589, 597, 600, 604, 612, 618, 624, 626, 635]}, "(ζ, ζ, 0)": {"ζ = 0": [0, 0, 0, 21, 21, 93, 113, 129, 129, 136, 145, 152, 164, 164, 208, 208, 227, 227, 258, 263, 267, 267, 268, 268, 307, 307, 315, 330, 335, 335, 473, 473, 505, 506, 506, 512, 512, 523, 550, 550, 566, 566, 571, 575, 583, 583, 592, 594, 594, 594, 618, 624, 634, 634], "ζ = 1/3*": [90, 90, 98, 100, 100, 104, 112, 113, 113, 124, 145, 145, 176, 176, 190, 190, 204, 222, 249, 249, 256, 257, 257, 258, 294, 294, 314, 314, 341, 366, 485, 485, 506, 507, 525, 525, 535, 535, 549, 551, 556, 556, 559, 562, 571, 571, 603, 603, 617, 622, 622, 626, 626, 627], "ζ = 1/2": [49, 76, 81, 91, 99, 114, 116, 117, 126, 131, 135, 159, 161, 176, 200, 204, 213, 222, 232, 240, 247, 249, 262, 275, 284, 314, 317, 317, 338, 362, 475, 493, 505, 514, 516, 524, 528, 532, 535, 554, 564, 564, 566, 568, 574, 589, 597, 600, 604, 612, 618, 624, 626, 635]}, "(0, 0, ζ)": {"ζ = 0": [0, 0, 0, 21, 21, 93, 113, 129, 129, 136, 145, 152, 164, 164, 208, 208, 227, 227, 258, 263, 267, 267, 268, 268, 307, 307, 315, 330, 335, 335, 473, 473, 505, 506, 506, 512, 512, 523, 550, 550, 566, 566, 571, 575, 583, 583, 592, 594, 594, 594, 618, 624, 634, 634], "ζ = 1/4*": [8, 8, 21, 21, 35, 85, 119, 134, 135, 135, 147, 151, 160, 160, 210, 210, 223, 223, 257, 261, 266, 266, 269, 269, 312, 312, 317, 328, 332, 332, 482, 482, 506, 506, 509, 512, 512, 521, 536, 536, 569, 569, 572, 575, 577, 577, 592, 594, 606, 606, 619, 623, 630, 630], "ζ = 1/2": [17, 17, 17, 17, 64, 64, 129, 129, 148, 148, 148, 148, 148, 148, 215, 215, 215, 215, 258, 258, 268, 268, 268, 268, 322, 322, 323, 323, 323, 323, 500, 500, 500, 500, 516, 516, 517, 517, 517, 517, 573, 573, 573, 573, 574, 574, 593, 593, 621, 621, 621, 621, 621, 621]}}, "density_of_states": {"bin_width_cm-1": 40, "percent_of_modes": [1, 4, 8, 11, 3, 8, 9, 7, 4, 1, 0, 0, 10, 10, 12, 12]}, "mean_frequency_cm-1": 359, "mean_frequency_by_element_cm-1": {"Ag": 140, "Pt": 193, "Sb": 211, "O": 448}, "debye_temperature_of_the_mean_frequency_K": 689, "widest_gap_cm-1": 104, "branch_groups": [{"branches": 14, "range_cm-1": [0, 180], "kinetic_energy_percent": {"Ag": 38, "Pt": 27, "Sb": 20, "O": 15}}, {"branches": 16, "range_cm-1": [188, 369], "kinetic_energy_percent": {"O": 71, "Sb": 17}}, {"branches": 24, "range_cm-1": [473, 639], "kinetic_energy_percent": {"O": 94}}], "zero_point_energy_meV_per_atom": 66.8, "vibrational_free_energy_meV_per_atom": {"50 K": 67, "100 K": 65, "200 K": 55, "298 K": 38, "600 K": -50, "1000 K": -221}, "vibrational_entropy_J_per_K_mol_atoms": {"50 K": 1.7, "100 K": 5.4, "200 K": 13.2, "298 K": 20.0, "600 K": 34.9, "1000 K": 47.0}, "isochoric_heat_capacity_J_per_K_mol_atoms": {"50 K": 3.3, "100 K": 7.9, "200 K": 14.9, "298 K": 18.9, "600 K": 23.1, "1000 K": 24.2}, "isochoric_specific_heat_at_298_K_J_per_g_K": 0.327, "mean_on_site_force_constant_N_per_m": {"Ag": 144, "Pt": 691, "Sb": 453, "O": 214}, "rms_displacement_along_one_axis_at_298_K_Å": null, "rms_displacement_along_one_axis_at_0_K_Å": null, "rms_displacement_by_axis_at_298_K_Å": null}, "structure": {"cell": {"a": 5.234, "c": 9.184}, "sites": [["Ag", "2b", 0, 0, 0], ["Pt", "2c", "1/3", "2/3", 0.25], ["Sb", "2d", "2/3", "1/3", 0.25], ["O", "12i", 0.003, 0.365, 0.1325]], "relaxed_in": "r²SCAN", "starting_structure": "a calculated one from the Alexandria database"}, "ground_state": {"method": "r²SCAN", "program": "dft", "energy_above_hull_meV_per_atom": 93, "magnetic_order": "antiferromagnetic"}, "notes_on_the_results": {"notes": ["No mode is imaginary at the wavevectors that were calculated. Between them the interpolation dips to 13i cm⁻¹ in a few modes, which is probably its own error. Calculated directly at q = (1/8, 0, 0), where it gave 13i, the lowest mode is 1 cm⁻¹.", "The zone's boundary is listed only where a wave doubles the cell. The softest mode there has 41% of its kinetic energy on Pt, 25% on Sb, 20% on O and 13% on Ag, and moves the atoms mostly perpendicular to c.", "The displacements are unsettled and may be far off, and the sums at 50 to 200 K are less sure than the rest, since they rest on the longest waves, which the interpolation makes too soft.", "It's calculated as a metal, without LO–TO splitting, so if the real crystal has a gap, the top of each band of modes may be too low.", "The forces are those of its calculated antiferromagnetic order at 0 K.", "The dispersion's lines are in the reciprocal axes of the conventional cell, and run from Γ up to the wave that doubles the primitive cell. A point with * is interpolated, which is least sure for the lowest branches, and can make a real mode imaginary. Here the interpolation may well make the lowest modes too soft."]}, "run_times": {"this_property": ["r²SCAN single point, 70 runs (spin-polarised): from 31 s (18 atoms, 192 k-points) to 15 min (144 atoms, 24 k-points) on 16 vCPUs, summing to 4.8 h.", "phonopy, phonon spectrum and thermal properties from given force constants (18 atoms): 2 s on 4 vCPUs (Intel Xeon).", "phonopy, phonon density of states from given force constants (18 atoms): 2 s on 4 vCPUs (Intel Xeon).", "phonopy, phonon dispersion from given force constants (18 atoms): 1 s on 4 vCPUs (Intel Xeon).", "Together these used 76 vCPU-hours."]}}